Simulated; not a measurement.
{"film": "amorphous In–Ga–Zn oxide (In:Ga:Zn = 1:3:6)", "defect": "one H in an oxygen vacancy", "method": "Plane-wave PAW DFT in VASP 6.6.1, with the potentials In_d, Ga_d_GW, Zn, O and H, at 450 eV, in a periodic amorphous cell of about 72 metal atoms, made self-consistent at the one k-point (¼, ¼, ¼). Each run begins with a rough one in PBEsol, which in a charged cell gives a BRMIX warning, as it starts from neutral atoms. Every run is a single point at a structure that r²SCAN relaxed in our DFT code, in a cell that a learned potential had quenched. A defect's structure is a minimum from a search about one site. It needn't be the lowest there, nor its charge the stable one. The cell has one defect for about 100 O, and a uniform background cancels any charge. Its O are matched to the perfect film's by the least movement, which also names any vacant site, and a distance from the defect is from the nearest of that site and its H. r²SCAN and LAK are meta-GGAs, and HSE06 is a screened hybrid. A shift is a core electron's binding energy, as XPS sees it, less its element's mean in the perfect cell. An initial-state shift has no hole, and is that of the depth of r²SCAN's 1s level, for the metals too. A shift with the hole comes from the cost in total energy of taking an electron from one atom's O 1s, In 3d, Ga 2p or Zn 2p shell and out of the cell, while the valence electrons relax, without spin, and the atoms and the other core electrons are held. That cost less the 1s level's depth is set against its mean over eight O, or two atoms of that metal, drawn at random from the perfect cell, and the difference is added to the initial-state shift. A defect's cell is aligned with the perfect one on the levels of the half of the atoms that lie furthest from the defect. The atoms described are any hydroxyl's O, the nearest metal to any H on metal and, where electrons are trapped, the nearby metal or pair of metals whose spheres gain most s electrons in r²SCAN. Beside an H, those must also match the metals that hold the electrons in our DFT code. If that leaves no O or no metal, the most changed one is added, which is that within 4 Å whose 1s level the defect moves most, up or down. In, Ga and Zn count as bonded to O within 2.65, 2.35 and 2.5 Å, and to H within 2.45, 2.2 and 2.25, and H to O within 1.3.", "film's_making": "The film is modelled by 8 cubic, periodic and stoichiometric cells of 154 atoms, with no surface and no hydrogen of their own. A learned potential cooled each from a melt, at 10 K/ps from 1,900 to 700 K, at no pressure. r²SCAN relaxed the cells to zero pressure, though a cube keeps a shear stress of about 1 GPa, and aged them: it put a vacancy (neutral, and +2) or a proton at each O, or a hydride beside each metal atom, relaxed, undid that and relaxed again, and kept any form that was over 0.04 eV lower with no O–O or metal–metal bond. A wider search can still find lower ones. A sputtered or ALD film isn't made so, and its structure may differ.", "known_errors": "An initial-state shift can have the wrong sign beside a defect: in our first 450 or so defects, r²SCAN's hole added 0.4 to 1.0 eV at a hydroxyl, and took 0.3 to 1.0 eV from a metal with trapped electrons, 0.2 ± 0.1 from a hydride's metal and 0.1 ± 0.2 from an O beside a vacancy. Beside a charged defect that was alone, with no free carriers, the shifts would be roughly 0.2 eV higher for each positive charge and lower for each negative one, which can be 100% of them, and that isn't added. The few drawn atoms leave the zero of the shifts with a hole unsure by about 0.04 eV, or 8% of a shift of 0.5 eV. In five defects' cells, a cutoff of 600 eV or four k-points moved r²SCAN's shifts by at most 0.01 eV, or 2% of their mean size. Between gases, such shifts were within about 5% of those of PySCF with all electrons, though each metal had only two or three gases. No larger cell was tried, and no second code has repeated a film.", "lab_check": "Against hydroxyls' measured O 1s shifts in eight crystalline hydroxides and oxyhydroxides, r²SCAN's were 14% (0.16 eV) off on average, mostly too small, which passes our bar of 25%. LAK's and HSE06's were 12% off. In amorphous InGaZnO₄, ZnGa₂O₄ and ZnAl₂O₄, seven separations of O 1s from a metal's line, less the same in that metal's own oxide, were 92% (0.23 eV) off in r²SCAN, which misses that bar, though the sources themselves scatter by 0.1 to 0.3 eV. The shifts of metal–metal bonds in GaSe and InSe had the right sign and were 33% too small, but are too few for a test. No shift at a vacancy or a hydride was checked.", "series": "XPS shifts: single H atoms in oxygen vacancies in amorphous In–Ga–Zn oxide (In:Ga:Zn = 1:3:6)", "cell": {"name": "cell 8, site 103", "atoms_with_no_defect": "In7 Ga21 Zn42 O84", "side_Å": 12.48, "film's_density_g/cm³": 5.44}, "charge": "+1", "hydrogen_is": "H on metal", "metals_about_the_vacant_site_in_the_perfect_film": "Ga2Zn", "atoms_within_4_Å_of_the_defect_or_described_below,_by_their_numbers_in_this_cell,_xyz_in_Å": "the vacant site: 0.33 0.11 0.06; H 153: 0.00 0.00 0.00; Ga 16: -0.22 -1.35 0.98; Ga 19: -0.36 0.15 -1.64; O 151: 0.14 1.72 2.02; Zn 40: 1.91 1.58 1.52; O 77: 1.19 0.72 -2.42; O 115: 1.41 -2.02 1.39; O 133: -1.91 1.17 -1.77; O 82: -0.85 -1.47 -2.29; O 120: -1.27 -2.59 0.23; O 102: -0.96 -0.98 2.58; Zn 53: -1.66 2.28 1.36; O 86: 2.31 2.58 -0.13; Ga 26: 2.51 1.83 -1.83; O 100: -3.01 1.00 1.19; Ga 10: 3.06 -1.29 1.89; O 129: 2.99 0.44 2.48; O 113: -1.00 3.59 0.09; Ga 24: -2.21 -2.68 -1.37; Zn 33: -3.56 1.28 -0.63", "atoms": [{"line": "O 1s of atom 77", "is": "the most changed O within 4 Å", "neighbours_(and_how_many_O_each_metal_has)": "Ga at 1.82 Å (4 O), Ga at 1.83 Å (3 O), Zn at 2.08 Å (4 O)", "from_the_defect_Å": 2.69, "in_the_perfect_film": "Ga at 1.82 Å (4 O), Ga at 1.84 Å (4 O), Zn at 2.02 Å (4 O)", "moved_from_there_Å": 0.17, "initial-state_shift_in_r²SCAN_eV": 0.73, "of_which_the_change_from_the_perfect_film_eV": 0.35, "shift_with_the_hole_eV": {"r²SCAN": 0.93, "LAK": 0.96, "HSE06": 0.99}}, {"line": "Ga 2p of atom 16", "is": "the nearest metal to an H on metal", "neighbours": "O at 1.80, 1.80 and 1.80 Å; H at 1.68 Å; nearest metal Ga at 3.03 Å", "from_the_defect_Å": 1.68, "in_the_perfect_film": "O at 1.81, 1.82, 1.83 and 1.83 Å; nearest metal Ga at 3.08 Å", "moved_from_there_Å": 0.09, "initial-state_shift_in_r²SCAN_eV": 0.28, "of_which_the_change_from_the_perfect_film_eV": 0.75, "shift_with_the_hole_eV": {"r²SCAN": 0.14, "LAK": 0.09, "HSE06": 0.16}}], "other_atoms_within_4_Å": {"columns": "the atom (and its neighbours), its distance from the defect in Å, its initial-state shift in r²SCAN, and the change in that from the perfect film, in eV", "rows": ["Ga 19 (3 O and 1 H, was 4 O) 1.69 0.80 0.72", "O 151 (GaZn2) 2.54 -0.20 0.29", "Zn 40 (3 O, was 4 O) 2.60 0.77 0.92", "O 115 (Ga2Zn) 2.73 0.11 0.30", "O 133 (GaZn3) 2.86 0.57 0.18", "O 82 (InGa2Zn) 2.86 -0.11 0.08", "O 120 (Ga2Zn) 2.90 0.01 0.08", "O 102 (InGaZn) 2.93 -0.10 0.10", "Zn 53 (4 O) 3.13 -0.29 -0.07", "O 86 (Ga2Zn2) 3.17 1.44 0.29", "Ga 26 (4 O) 3.36 0.69 0.15", "O 100 (Zn3) 3.39 -0.69 -0.04", "Ga 10 (4 O) 3.57 -0.47 0.06", "O 129 (GaZn2) 3.61 -0.03 0.15", "O 113 (Zn4) 3.72 0.32 0.15", "Ga 24 (5 O) 3.74 -0.09 -0.01", "Zn 33 (4 O) 3.83 -0.29 0.00"]}, "initial-state_shifts_in_r²SCAN_of_the_cell's_83_O": {"mean_change_from_the_perfect_film_of_the_11_within_4_Å_eV": 0.17, "greatest_eV": {"here": 1.44, "at_the_same_sites_in_the_perfect_film": 1.15}, "number_over_+0.8_eV": {"here": 3, "at_the_same_sites_in_the_perfect_film": 1}}, "rough_addition_to_the_shifts_beside_the_defect_if_it_were_alone,_with_no_background_or_free_carriers,_as_a_point_charge_in_the_film's_calculated_static_permittivity_eV": 0.23, "mean_seconds_for_one_hole_on_16_vCPUs,_with_the_last_two_starting_from_r²SCAN's_orbitals": {"the start in PBEsol": 230, "r²SCAN": 264, "LAK": 334, "HSE06": 1945}, "run_times": ["r²SCAN ground state, with core levels and field gradients, in VASP, 2 runs (154 atoms): 397 to 494 s each on 16 vCPUs (AMD EPYC).", "single points with a core hole in r²SCAN, then LAK, then HSE06, in VASP, 2 runs (154 atoms): 2,620 to 2,931 s each on 16 vCPUs (AMD EPYC, Intel Xeon).", "LAK ground state, with core levels and field gradients, in VASP (154 atoms): 676 s on 16 vCPUs (Intel Xeon).", "HSE06 ground state, with core levels and field gradients, in VASP (154 atoms): 2,105 s on 16 vCPUs (AMD EPYC)."]}